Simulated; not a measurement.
{"formula": "YbFeNiGe2", "space_group": "I-4m2", "property": "orbital make-up of the electronic states", "method": {"name": "r²SCAN, with Löwdin's projections of the states", "program": "our DFT code", "known_error": "In our tests on 61 crystals, our DFT code and VASP agreed within 0.05 eV on a centre and 1 point on a share nine times in ten, but another choice of orbitals often changes a share by 10 to 60% of itself, and typically moves a centre by 0.1 eV, or by 0.3 for an early metal's d and 0.7 for a metal's p."}, "notes": ["Our DFT code projects the states on free atoms' orbitals, made orthogonal by Löwdin's method, and our own script averages over energy, so counts and shares are approximate.", "A shell's centre is the mean energy of the middle 80% of its filled states, over all its element's atoms, and its marks are the means around their 10% and 90% points. Its count includes its share of the bonds, so a formally empty shell has one too.", "Energies are from the Fermi level, and states are counted down to −12 eV, or −17 for Yb 5d, Ge 4s and Ge 4p. A shell may have gaps between its marks, so its centre is a mean and needn't be a level. Weight in a distant band can pull a mark far out, and the centre too.", "Densities of states are of both spins, and are converged to about 5%, except beside narrow peaks and in dips. Those at the Fermi level are averaged over about 0.1 eV, so beside a steep edge they take in its tail.", "The rest of the states lies in shells that aren't named, such as most elements' outer s, or in no orbital, as between the atoms. Most metals' empty p shells aren't projected on, so their neighbours' counts and shares take in part of that weight.", "The d shell of Yb is wide enough to take in part of the neighbours' states, so its weight in the filled states and at the Fermi level can be too high.", "These states are calculated without spin–orbit coupling, which would split Yb 4f.", "The remaining notes are on the crystal's structure and ground state.", "r²SCAN binds trivalent Yb too weakly, by about 0.6 eV for each Yb atom beyond its usual error, and divalent YbCl₂ by 0.4, in our tests against measurement. It also puts Yb's filled 4f levels too high, which narrows the gap of a compound of divalent Yb or closes it. r²SCAN puts the magnetic metals Cr, Fe and Co too low in energy beside many of their compounds, so one that has been made can seem unstable, most of all where that element is among its competing phases.", "r²SCAN can give a metal moments that are too large, or that the real one lacks, and can choose the wrong order."], "caution": "The crystal's structure or ground state is in some doubt; see the notes after the results.", "values": {"filled_shells": {"Yb 5d": {"electrons_per_atom": 2.0, "centre_eV": -4.1, "lower_mark_eV": -10.0, "upper_mark_eV": -0.5}, "Yb 4f": {"electrons_per_atom": 13.7, "centre_eV": -0.32, "lower_mark_eV": -0.4, "upper_mark_eV": -0.2}, "Fe 3d": {"electrons_per_atom": 6.7, "centre_eV": -2.61, "lower_mark_eV": -4.3, "upper_mark_eV": -0.5}, "Ni 3d": {"electrons_per_atom": 8.9, "centre_eV": -1.98, "lower_mark_eV": -3.4, "upper_mark_eV": -0.8}, "Ge 4s": {"electrons_per_atom": 1.3, "centre_eV": -9.27, "lower_mark_eV": -10.9, "upper_mark_eV": -5.0}, "Ge 4p": {"electrons_per_atom": 3.1, "centre_eV": -3.36, "lower_mark_eV": -6.0, "upper_mark_eV": -1.0}}, "states_at_the_fermi_level_per_eV_per_atom": 0.92, "mean_states_per_eV_per_atom_in_ranges_from_the_fermi_level": {"−1.5 to 0 eV": 2.65, "−0.3 to 0 eV": 4.17, "0 to 0.3 eV": 0.62, "0 to 1.5 eV": 0.56}, "shares_at_the_fermi_level_percent": {"Yb 4f": 32, "Fe 3d": 29, "Ni 3d": 14, "Ge 4p": 12, "Yb 5d": 7, "Ge 4s": 1, "the rest": 3}, "states_at_the_fermi_level_per_eV_per_atom_of_its_element": {"Yb 5d": 0.33, "Yb 4f": 1.48, "Fe 3d": 1.35, "Ni 3d": 0.66, "Ge 4s": 0.027, "Ge 4p": 0.28}}, "structure": {"cell": {"a": 4.008, "c": 10.163}, "sites": [["Yb", "2a", 0, 0, 0], ["Fe", "2c", 0, 0.5, 0.25], ["Ni", "2d", 0, 0.5, 0.75], ["Ge", "4e", 0, 0, 0.375]], "relaxed_in": "r²SCAN", "starting_structure": "a calculated one from the Open Quantum Materials Database"}, "ground_state": {"method": "r²SCAN", "program": "our DFT code", "energy_above_hull_meV_per_atom": 41, "magnetic_order": "antiferromagnetic"}, "notes_on_the_results": {"notes": ["Within 1.5 eV of the Fermi level the density of states, per eV and atom and averaged over about 0.1 eV, is highest (12.30) at −0.30 eV. It stays above half of that from −0.42 to −0.23 eV. Within 1.5 eV of the Fermi level it is lowest (0.39) at +0.90 eV.", "The remaining notes are on the crystal's structure and ground state.", "In its magnetic order, a distortion strains the crystal by up to 0.3%, which is averaged out in the structure that is given.", "Spin–orbit coupling takes the ground state's density of states at the Fermi level from 0.92 to 1.62 per eV per atom. So large a change may come from a sharp peak, and is then unreliable."]}, "run_times": {"this_property": ["Our DFT code, r²SCAN single point with density of states (10 atoms, 7×7×7 k-mesh, 2,028-point k-mesh for the density of states, spin-polarised): 4.4 min on 16 vCPUs (Intel Xeon)."]}}